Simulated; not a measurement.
{"formula": "NaSrInCl6", "space_group": "P-31c", "property": "spin–orbit splittings at the band edges", "method": {"name": "r²SCAN with spin–orbit coupling", "program": "dft", "known_error": "In our tests on 11 semiconductors with no atom heavier than tellurium, r²SCAN's split-off energies were typically 5% under the measured ones (in Carrier and Wei, arXiv:cond-mat/0403409), while its gaps are usually too narrow, and its spin splittings have had only one test against measurement (Sakano et al., arXiv:1205.3005)."}, "notes": ["The bands, and so the gap, were made self-consistent with spin–orbit coupling, with no atom moved.", "The crystal has an inversion, which with time reversal keeps every level twofold, so no band's spins are split.", "The remaining notes are on the crystal's structure and ground state.", "The gap of a halide in r²SCAN+rVV10 is typically 25 to 35% too narrow, by our tests."], "values": {"r²SCAN_gap_without_the_coupling_eV": 4.17, "r²SCAN_gap_with_the_coupling_eV": 4.16, "valence_top_at": "Γ", "conduction_bottom_at": "Γ", "valence_spin_splitting_meV": 0, "valence_spin_splitting_coefficient_α_eV_Å": 0, "conduction_spin_splitting_meV": 0, "conduction_spin_splitting_coefficient_α_eV_Å": 0}, "structure": {"cell": {"a": 6.958, "c": 11.697}, "sites": [["Na", "2b", 0, 0, 0], ["Sr", "2c", "1/3", "2/3", 0.25], ["In", "2d", "2/3", "1/3", 0.25], ["Cl", "12i", 0.039, 0.3658, 0.6254]], "relaxed_in": "r²SCAN+rVV10", "starting_structure": "a calculated one from the Alexandria database"}, "ground_state": {"method": "r²SCAN+rVV10", "program": "dft", "energy_above_hull_meV_per_atom": 37, "magnetic_order": "none"}, "notes_on_the_results": {"notes": ["Without the coupling, the valence edge at Γ has three levels within 63 meV. With it, the second pair of levels there lies 67 meV lower than the first, and the third 67 meV lower. The closest fit to one threefold level has a split-off energy of under 1 meV. That doesn't count as a value, since unrelated levels can fit so small an energy by chance.", "Without the coupling, the conduction edge isn't a threefold level that lies clear of the other bands, so it gets no split-off energy."]}, "run_times": {"this_property": ["r²SCAN single point, 2 runs (18 atoms): 17 s (32 k-points) and 24 s (81 k-points) on 4 vCPUs (Intel Xeon).", "r²SCAN single point with band energies (18 atoms, 32 k-points, bands at 24 k-points): 12 s on 16 vCPUs (Intel Xeon).", "r²SCAN single point with band energies (18 atoms, 32 k-points, bands at 3 k-points): 25 s on 4 vCPUs (Intel Xeon).", "r²SCAN+SOC single point with band energies (18 atoms, 32 k-points, with a search for the band edges over many further k-points): 21 s on 16 vCPUs (Intel Xeon).", "Together these used 13 vCPU-minutes."]}}